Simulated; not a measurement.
{"material": "amorphous SiO₂/largely crystalline HfO₂ with an oxide layer of 75% Tc and 25% Ba", "family": "dipole layers between amorphous silica and largely crystalline hafnia", "design": {"dopant": "Tc", "codopant": "Ba", "share": 25}, "added_cations_1e14_per_cm2": {"Ba": 1.81, "Tc": 5.44}, "method": "Learned potentials made this structure. NEP89 quenched the two films, and PET-MAD relaxed them, and then, with every mass set to 25 u, melted the middle of the stack at 5000 K, held it at 3200 K for 4.5 ps, cooled it to 1400 K in 9 ps and then to 100 K, and relaxed it. r²SCAN at 500 eV (PAW, Γ point, dipole correction) then relaxed it for up to 12 steps, towards 0.12 eV/Å. Atoms tagged 0 stayed where the potentials put them, and those tagged 2 moved as one body. The undoped stacks' and crystalline oxides' values were calculated beforehand in the DFT code, with the same PAW files. A threshold shift is the vacuum step of a blank, which is the same stack with a layer of HfO₂, less this stack's. In trials with Tc alone, no chain of bonds joined the silica to the hafnia in 8 of 11 cells. The shift of such a cell is that of two separate faces with the oxide between them, and not of a bonded gate stack.", "check_against_measurements": "This method missed its check: for six elements, differences between mean shifts were 0.32 V off, where 0.25 was allowed and predicting no change gives 0.44. That supports a large change's direction, and not its size. The other quantities are unchecked. No measured shift was compared for Ba. No measured shift was compared for Tc.", "limits": "There is no silicon channel, gate metal or fixed charge, and the layer was put at the interface by hand. The potentials have no explicit long-range electrostatics. PET-MAD's energies favour large dipoles more than r²SCAN's do, so it probably exaggerates differences between layers. The slab's free faces can set its gap. The melt's height is fixed by an assumed volume for each oxide, which the added thickness mostly repeats.", "note": "This is one small glass. Its step scatters from glass to glass by 0.6 to 1.2 V, depending on the layer, so only the mean of many is a prediction. A state's shares are as the DFT code divides it among the atoms, and another division would give other shares.", "zero_of_the_shifts": "The blank only adds HfO₂ to HfO₂, which should shift nothing, yet its vacuum step lies 0.26 ± 0.05 V from that of the stack with no layer, for an unknown cause. So the zero of these shifts is unsure by about that much, and those from the blank were mostly more negative than the measured ones.", "r2SCAN": {"vacuum_step_hafnia_less_silica_eV": -0.693, "slab_gap_eV": 1.899, "highest_filled_state_shares": {"O": 0.94, "Si": 0.0, "Hf": 0.06, "Tc": 0.0, "Ba": 0.0}, "lowest_empty_state_shares": {"O": 0.49, "Si": 0.0, "Hf": 0.02, "Tc": 0.48, "Ba": 0.01}, "threshold_shift_V": -0.477, "largest_force_left_eV_per_angstrom": 0.536, "dopants": {"Ba": {"effective_coordination_number": 6.24, "oxygen_bond_angstrom": 2.764, "share_of_its_oxygens_on_Si": 0.0, "share_of_its_oxygens_on_Hf": 0.15}, "Tc": {"effective_coordination_number": 3.97, "oxygen_bond_angstrom": 1.72, "share_of_its_oxygens_on_Si": 0.0, "share_of_its_oxygens_on_Hf": 0.29}}, "Si_O_Si_bridges": 48, "oxygens_on_one_Si": 0, "O_O_bonds": 0}, "structure_from_the_learned_potentials": {"cell_angstrom": [10.5, 10.5, 32.0], "elements": "O O O O O Si Si O O O O O O O Si O O Si O O O Si Si Si Si O O Si O O O Si O Si O O O O O O O Si O O O Si O Si O O Si Si O O Si O Si O O Si Si O O O Si O Si O O Si O Si Hf Hf Hf Hf Hf O O O O Hf O O Hf O Hf Hf Hf O O O O Hf O Hf O O O O O O O O O O O O O O O Hf Hf O Hf O Hf O O O Hf O Hf O O O O Hf O Hf O Hf Hf Hf O O O O O O O O O Hf Tc Tc O O Tc Ba O O O Tc O O O O O O O O O Tc O O O O O O O Tc Ba O O", "tags": "1110111100111110000111101000101100000110110110000100000100101100011000012121212121222121221112221112222122112112122122121111221111112122122122111111111111111111111111111111111", "positions_angstrom": [[2.899, 8.65, 12.802], [2.34, 7.535, 10.496], [2.174, 4.618, 10.183], [6.349, 4.383, 5.906], [7.066, 8.946, 9.497], [3.111, 7.274, 11.898], [1.858, 4.531, 11.769], [4.703, 7.178, 11.626], [3.03, 7.819, 6.258], [0.044, 4.913, 8.636], [10.36, 0.3, 10.078], [8.038, 3.508, 12.246], [8.577, 9.924, 11.75], [6.116, 5.079, 11.673], [2.397, 10.073, 12.129], [4.617, 9.996, 6.426], [5.6, 1.878, 5.912], [1.66, 4.864, 8.693], [2.139, 3.711, 7.66], [2.409, 5.914, 12.471], [7.376, 7.505, 11.618], [6.529, 3.52, 11.633], [2.458, 8.825, 9.527], [7.954, 4.515, 6.17], [6.115, 6.574, 11.095], [3.749, 8.804, 8.607], [10.024, 2.492, 7.592], [2.183, 3.877, 6.039], [6.5, 2.928, 10.111], [4.959, 3.397, 7.985], [0.8, 10.143, 12.452], [9.52, 3.233, 11.627], [3.728, 3.622, 5.61], [8.817, 10.15, 6.306], [9.662, 0.844, 5.574], [1.021, 2.878, 5.444], [1.15, 9.013, 8.605], [5.374, 2.669, 12.441], [6.265, 6.509, 9.472], [2.187, 6.271, 8.097], [0.252, 4.259, 12.003], [3.897, 2.206, 11.891], [5.723, 0.973, 8.385], [9.507, 8.346, 9.988], [2.625, 10.078, 10.534], [6.803, 7.678, 8.457], [1.872, 5.429, 5.631], [10.202, 9.527, 9.089], [5.679, 7.827, 7.288], [3.347, 0.818, 12.63], [5.149, 3.364, 6.358], [10.038, 2.383, 5.964], [9.385, 9.998, 7.807], [8.171, 4.303, 7.786], [5.798, 0.552, 6.803], [4.077, 2.078, 10.26], [9.48, 3.697, 8.534], [8.848, 3.365, 5.424], [9.936, 1.781, 12.175], [4.233, 8.568, 7.093], [8.103, 8.696, 10.765], [9.286, 3.173, 10.03], [7.244, 10.468, 6.423], [8.555, 5.945, 5.654], [9.135, 7.288, 6.373], [2.756, 3.291, 12.287], [5.297, 2.334, 9.183], [8.223, 7.359, 7.732], [0.26, 7.228, 6.55], [1.817, 6.752, 6.586], [8.934, 8.699, 5.571], [10.002, 0.263, 11.663], [0.876, 1.363, 26.14], [5.089, 4.824, 22.477], [3.47, 3.113, 25.055], [0.072, 8.409, 22.352], [8.719, 6.613, 25.032], [8.92, 3.156, 22.917], [2.354, 4.861, 24.759], [3.661, 3.173, 22.886], [7.599, 4.864, 24.747], [4.952, 1.424, 22.384], [4.841, 3.117, 26.528], [7.283, 10.107, 26.565], [6.135, 1.361, 26.151], [5.764, 2.523, 18.867], [3.471, 6.614, 25.052], [7.768, 6.711, 21.255], [8.717, 10.112, 25.031], [2.028, 3.11, 26.576], [2.717, 6.343, 18.914], [1.001, 6.566, 22.763], [9.091, 8.258, 20.932], [6.136, 4.862, 26.148], [10.086, 3.112, 26.507], [0.88, 4.86, 26.142], [7.09, 9.651, 18.962], [2.866, 3.131, 18.947], [3.805, 4.88, 20.85], [4.88, 1.369, 24.57], [4.881, 8.363, 24.568], [7.284, 6.613, 26.563], [2.026, 6.613, 26.569], [8.999, 6.555, 22.915], [7.6, 8.362, 24.744], [10.128, 1.366, 24.55], [9.732, 10.255, 19.37], [6.222, 3.147, 22.759], [10.128, 8.367, 24.552], [4.606, 6.913, 15.384], [1.413, 5.633, 16.527], [6.137, 8.36, 26.147], [5.088, 6.022, 19.451], [7.284, 3.114, 26.565], [0.88, 8.364, 26.139], [6.254, 6.502, 22.615], [3.469, 10.116, 25.051], [4.84, 10.116, 26.523], [1.222, 0.947, 17.867], [2.025, 10.113, 26.572], [4.998, 8.232, 22.43], [8.837, 4.857, 20.94], [7.646, 3.091, 21.355], [8.893, 10.199, 22.798], [10.087, 6.614, 26.506], [4.84, 6.614, 26.528], [4.195, 10.078, 22.809], [8.038, 10.114, 20.919], [6.678, 8.763, 21.561], [2.377, 6.574, 21.236], [1.072, 1.65, 20.441], [10.326, 4.879, 22.412], [8.717, 3.114, 25.032], [10.401, 1.322, 22.482], [2.352, 1.365, 24.757], [10.128, 4.861, 24.554], [0.958, 10.208, 22.578], [2.355, 8.366, 24.759], [4.878, 4.867, 24.569], [9.683, 2.678, 18.575], [10.084, 10.118, 26.505], [7.599, 1.362, 24.754], [4.315, 7.464, 20.661], [2.468, 3.228, 21.112], [5.104, 5.346, 15.806], [4.175, 2.021, 18.474], [5.898, 9.8, 16.479], [9.173, 0.565, 16.98], [0.035, 1.256, 19.042], [8.578, 4.945, 17.511], [4.996, 7.805, 18.05], [6.771, 5.138, 15.459], [6.284, 4.702, 20.705], [6.444, 8.695, 17.654], [1.396, 8.182, 20.84], [10.382, 6.672, 18.495], [8.575, 0.71, 14.311], [3.673, 6.581, 22.932], [9.408, 3.02, 15.689], [3.913, 1.808, 20.768], [3.938, 0.321, 18.58], [4.086, 2.157, 16.759], [0.753, 0.899, 15.122], [1.435, 6.76, 17.784], [7.62, 7.729, 16.893], [0.987, 3.063, 22.565], [1.707, 8.311, 17.113], [9.042, 1.571, 20.888], [4.961, 5.084, 17.581], [6.958, 6.728, 19.348], [1.22, 4.902, 20.839], [9.608, 1.308, 15.498], [3.067, 10.318, 16.0], [6.626, 1.111, 21.307], [4.203, 4.256, 14.91]]}, "structure_after_r2SCAN": {"cell_angstrom": [10.5, 10.5, 32.0], "elements": "O O O O O Si Si O O O O O O O Si O O Si O O O Si Si Si Si O O Si O O O Si O Si O O O O O O O Si O O O Si O Si O O Si Si O O Si O Si O O Si Si O O O Si O Si O O Si O Si Hf Hf Hf Hf Hf O O O O Hf O O Hf O Hf Hf Hf O O O O Hf O Hf O O O O O O O O O O O O O O O Hf Hf O Hf O Hf O O O Hf O Hf O O O O Hf O Hf O Hf Hf Hf O O O O O O O O O Hf Tc Tc O O Tc Ba O O O Tc O O O O O O O O O Tc O O O O O O O Tc Ba O O", "tags": "1110111100111110000111101000101100000110110110000100000100101100011000012121212121222121221112221112222122112112122122121111221111112122122122111111111111111111111111111111111", "positions_angstrom": [[2.911, 8.615, 12.798], [2.336, 7.518, 10.478], [2.181, 4.606, 10.176], [6.349, 4.383, 5.906], [7.065, 8.941, 9.496], [3.108, 7.255, 11.875], [1.872, 4.508, 11.763], [4.701, 7.164, 11.603], [3.03, 7.819, 6.258], [0.044, 4.913, 8.636], [10.348, 0.281, 10.1], [8.047, 3.524, 12.225], [8.577, 9.889, 11.756], [6.111, 5.063, 11.643], [2.424, 10.06, 12.152], [4.617, 9.996, 6.426], [5.6, 1.878, 5.912], [1.66, 4.864, 8.693], [2.139, 3.711, 7.66], [2.408, 5.899, 12.459], [7.379, 7.475, 11.594], [6.544, 3.513, 11.609], [2.457, 8.823, 9.53], [7.954, 4.515, 6.17], [6.112, 6.558, 11.076], [3.749, 8.804, 8.607], [10.024, 2.492, 7.592], [2.183, 3.877, 6.039], [6.52, 2.918, 10.088], [4.959, 3.397, 7.985], [0.828, 10.139, 12.446], [9.527, 3.21, 11.625], [3.728, 3.622, 5.61], [8.817, 10.15, 6.306], [9.662, 0.844, 5.574], [1.021, 2.878, 5.444], [1.15, 9.013, 8.605], [5.405, 2.653, 12.42], [6.258, 6.502, 9.453], [2.187, 6.271, 8.097], [0.272, 4.22, 12.003], [3.921, 2.191, 11.888], [5.723, 0.973, 8.385], [9.507, 8.331, 9.973], [2.634, 10.054, 10.55], [6.803, 7.678, 8.457], [1.872, 5.429, 5.631], [10.202, 9.527, 9.089], [5.679, 7.827, 7.288], [3.39, 0.803, 12.595], [5.149, 3.364, 6.358], [10.038, 2.383, 5.964], [9.385, 9.998, 7.807], [8.171, 4.303, 7.786], [5.798, 0.552, 6.803], [4.084, 2.086, 10.251], [9.48, 3.697, 8.534], [8.848, 3.365, 5.424], [9.89, 1.753, 12.19], [4.233, 8.568, 7.093], [8.109, 8.676, 10.76], [9.304, 3.158, 10.026], [7.244, 10.468, 6.423], [8.555, 5.945, 5.654], [9.135, 7.288, 6.373], [2.786, 3.284, 12.283], [5.3, 2.335, 9.18], [8.223, 7.359, 7.732], [0.26, 7.228, 6.55], [1.817, 6.752, 6.586], [8.934, 8.699, 5.571], [10.002, 0.233, 11.697], [1.116, 0.029, 26.555], [5.331, 3.542, 22.904], [3.711, 1.779, 25.47], [0.321, 7.076, 22.763], [8.959, 5.279, 25.446], [9.156, 1.812, 23.305], [2.595, 3.528, 25.174], [3.903, 1.862, 23.304], [7.84, 3.53, 25.162], [5.225, 0.094, 22.835], [5.082, 1.783, 26.943], [7.524, 8.774, 26.98], [6.376, 0.028, 26.566], [6.276, 1.264, 19.645], [3.712, 5.281, 25.467], [7.962, 5.394, 21.724], [8.957, 8.779, 25.446], [2.268, 1.777, 26.991], [3.066, 5.049, 19.274], [1.245, 5.216, 23.152], [9.352, 6.926, 21.33], [6.376, 3.529, 26.563], [10.326, 1.779, 26.922], [1.121, 3.527, 26.556], [7.335, 8.339, 19.37], [3.316, 1.806, 19.341], [4.072, 3.556, 21.247], [5.121, 0.035, 24.984], [5.122, 7.029, 24.983], [7.525, 5.279, 26.977], [2.267, 5.28, 26.983], [9.243, 5.202, 23.312], [7.841, 7.028, 25.159], [10.368, 0.032, 24.965], [9.969, 8.957, 19.644], [6.459, 1.848, 23.112], [10.369, 7.033, 24.967], [5.309, 5.443, 15.658], [2.794, 4.412, 16.607], [6.378, 7.027, 26.561], [5.369, 4.765, 19.86], [7.524, 1.78, 26.979], [1.12, 7.03, 26.554], [6.491, 5.215, 23.148], [3.71, 8.782, 25.466], [5.08, 8.782, 26.938], [1.545, -0.374, 18.264], [2.266, 8.78, 26.987], [5.24, 6.913, 22.859], [9.102, 3.498, 21.298], [7.89, 1.74, 21.733], [9.16, 8.846, 23.204], [10.327, 5.28, 26.921], [5.08, 5.281, 26.943], [4.443, 8.754, 23.241], [8.295, 8.752, 21.332], [6.939, 7.4, 21.978], [2.614, 5.245, 21.623], [1.375, 0.299, 20.853], [10.573, 3.532, 22.801], [8.958, 1.78, 25.447], [10.651, -0.014, 22.898], [2.593, 0.032, 25.172], [10.369, 3.528, 24.969], [1.213, 8.879, 22.988], [2.596, 7.033, 25.173], [5.119, 3.534, 24.984], [9.988, 1.32, 18.971], [10.324, 8.785, 26.92], [7.84, 0.029, 25.168], [4.583, 6.147, 21.077], [2.753, 1.903, 21.532], [5.64, 3.88, 16.206], [4.718, 0.765, 19.046], [6.198, 8.474, 16.877], [9.61, -0.576, 16.992], [0.354, -0.079, 19.441], [8.833, 3.722, 18.227], [5.256, 6.477, 18.412], [7.301, 3.567, 15.962], [6.581, 3.57, 21.19], [6.722, 7.365, 18.059], [1.643, 6.854, 21.251], [11.027, 5.062, 18.046], [9.238, 0.102, 14.365], [3.902, 5.265, 23.336], [10.012, 2.059, 16.214], [4.213, 0.489, 21.208], [4.392, -0.919, 19.058], [4.864, 0.944, 17.339], [1.35, 0.022, 15.421], [2.178, 5.406, 17.816], [7.913, 6.4, 17.325], [1.24, 1.731, 22.959], [2.369, 7.039, 17.329], [9.315, 0.216, 21.268], [5.427, 3.762, 17.996], [7.233, 5.503, 19.757], [1.479, 3.558, 21.221], [10.18, 0.413, 15.732], [3.489, 9.312, 16.45], [6.913, -0.284, 21.845], [4.755, 2.773, 15.31]]}, "run_times": ["melt and quench of 2 cells with the learned potential PET-MAD, 64 runs (175 atoms): 2,248 to 10,662 s each on 4 vCPUs (AMD EPYC, Intel Xeon).", "r²SCAN relaxation, 127 runs (175 atoms): 218 to 2,602 s each on 16 vCPUs (AMD EPYC, Intel Xeon).", "HSE06 single point, 2 runs (175 atoms): 895 to 1,028 s each on 16 vCPUs (AMD EPYC)."]}